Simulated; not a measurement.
{"formula": "Zr3Ir2Zn", "space_group": "Pmma", "property": "Bader charges", "method": {"name": "r²SCAN, with Bader's analysis of the density", "program": "our DFT code", "known_error": "In our tests on over 100 crystals, our DFT code's and VASP's mean charges of an element differed by 0.01 e in the median, and by about 0.3 e at most, in perchlorates, where our DFT code's match a calculation with all the electrons."}, "notes": ["A Bader charge is not an oxidation state: in a salt it's usually smaller, and in an alloy it also counts how the atoms share the space.", "Our own script averages the atoms' charges, and gives any maximum of the density on a bond between two like atoms of a non-metal or metalloid to those atoms.", "Electrons between the atoms, as in an electride, count as an atom's unless the density has a maximum there.", "The values leave out spin–orbit coupling."], "values": {"mean_charges_e": {"Zr": 1.55, "Ir": -1.95, "Zn": -0.74}, "mean_basin_volumes_Å3": {"Zr": 13.8, "Ir": 24.3, "Zn": 18.3}}, "structure": {"cell": {"a": 14.106, "b": 3.093, "c": 4.967}, "sites": [["Zr", "2e", 0.25, 0, 0.2333], ["Zr", "4i", 0.0747, 0, 0.7838], ["Ir", "4j", 0.0915, 0.5, 0.321], ["Zn", "2f", 0.25, 0.5, 0.7136]], "relaxed_in": "r²SCAN", "starting_structure": "a calculated one, made by putting other elements into a structure from the Materials Project or the Crystallography Open Database and relaxing it with the learned potential PET-OMat"}, "ground_state": {"method": "r²SCAN", "program": "our DFT code", "energy_above_hull_meV_per_atom": 66, "magnetic_order": "none"}, "run_times": {"this_property": ["Our DFT code, r²SCAN single point with Bader charges (12 atoms, 432 k-points): 17 s on 16 vCPUs (AMD EPYC)."]}}